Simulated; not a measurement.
{"material": "amorphous Ca₀.₆Sc₀.₄O₁.₂ on GaN", "family": "amorphous insulators on GaN and silicon carbide", "design": {"channel": "GaN", "host": "Ca", "guest": "Sc", "share": 0.4, "nitrogen": 0}, "what": "one cell of amorphous Ca₀.₆Sc₀.₄O₁.₂", "formula": "Ca30Sc20O60", "method": "Quenched from the melt with the learned potential PET-MAD, which also gave the vibrations, and relaxed with its cell in r²SCAN (our DFT code). The gap with vibrations is from one snapshot, so its difference from the gap at rest is noisy. A gap is at Γ. It passes over one filled level for every 20 anions, and up to as many empty ones that are spread over fewer than ten atoms. The optical permittivity is from r²SCAN in VASP.", "check_against_measurements": {"summary": "Barriers for holes were compared with 18 photoemission values from three groups, mostly of simple oxides on GaN. A change of insulator within one group's values was 0.63 eV off, against 1.03 eV for predicting no change, but among the metal oxides alone it was hardly better than predicting no change. Barriers for electrons failed the same check (1.6 eV off, no better than no change), and oxynitrides, the interface's own dipole and the other properties are unchecked.", "properties": {"barrier for holes": {"bar": "missed, with an error in a change of 0.63 eV, where 0.5 was allowed and predicting no change gives 1.03", "least_change_taken_as_resolved": "0.65 eV"}}, "failed": {"barrier for electrons": "an error in a change of 1.63 eV, against a bar of 0.50 and 1.60 for predicting no change"}}, "known_limit": "Against 12 measured cases on GaN and SiC, ten of this method's conduction edges were within about 0.8 eV, as often high as low. MgO's was about 3 eV too low, and that of an oxide of Al and Ti 1.5 eV too high. So a change in the barrier for electrons between insulators was no better than predicting none.", "caveats": ["By our own rule, a cell is partly crystallised if its cations' strongest Bragg peak is over half a perfect crystal's. Glassy ones have 0.15 to 0.4 of it, and some lie between.", "The hybrid's gaps of these glasses can miss those of real films by about 2 eV either way. Silica's is 9.9 eV against a measured 8.9 (Afanas'ev and Stesmans, 2000), and MgO's barriers on GaN are 2.3 eV for holes and 0.1 for electrons, against a measured 1.2 and 2.8 (Supardan and colleagues, 2019)."], "quench_ps": 14.4, "partly_crystallised": false, "gap_ev": {"r2scan": 3.662, "hse06": 4.635, "dielectric_dependent_pbe0": 5.599, "dielectric_dependent_pbe0_with_vibrations": 5.544}, "cations": {"Ca": {"anions_around": 5.5, "median_bond_angstrom": 2.358}, "Sc": {"anions_around": 5.5, "median_bond_angstrom": 2.097}}, "largest_force_left_ev_angstrom": 0.036, "structure_from_learned_potential": {"lattice_angstrom": [[11.628, 0.0, 0.0], [0.0, 11.628, 0.0], [0.0, 0.0, 11.628]], "sites_fractional": [["Sc", 0.8165, 0.6458, 0.6383], ["O", 0.3432, 0.9219, 0.9271], ["Sc", 0.8071, 0.3928, 0.3886], ["Ca", 0.7729, 0.8056, 0.3626], ["Ca", 0.3985, 0.8726, 0.38], ["Sc", 0.498, 0.2396, 0.8234], ["O", 0.9652, 0.9505, 0.5226], ["Ca", 0.2801, 0.6603, 0.5734], ["Ca", 0.3352, 0.1321, 0.3766], ["O", 0.6442, 0.2238, 0.7259], ["Ca", 0.0458, 0.7889, 0.6325], ["O", 0.0052, 0.3315, 0.7393], ["Sc", 0.0251, 0.4609, 0.1964], ["Ca", 0.2852, 0.105, 0.8952], ["Ca", 0.3163, 0.9369, 0.6691], ["Ca", 0.0605, 0.0741, 0.6368], ["O", 0.6824, 0.6347, 0.2803], ["Sc", 0.8767, 0.0825, 0.4201], ["Ca", 0.3973, 0.7277, 0.909], ["O", 0.5059, 0.5558, 0.0944], ["O", 0.9728, 0.629, 0.1885], ["O", 0.3918, 0.304, 0.702], ["O", 0.2849, 0.4454, 0.0907], ["Ca", 0.8183, 0.2384, 0.1333], ["O", 0.2108, 0.7705, 0.7269], ["O", 0.4411, 0.0774, 0.7559], ["Ca", 0.5592, 0.4144, 0.2356], ["O", 0.0287, 0.4393, 0.0218], ["O", 0.8926, 0.0808, 0.7574], ["O", 0.6241, 0.2409, 0.1647], ["O", 0.5629, 0.8216, 0.994], ["O", 0.4063, 0.498, 0.3409], ["O", 0.5439, 0.4104, 0.8513], ["Sc", 0.4308, 0.4448, 0.9871], ["Sc", 0.065, 0.2599, 0.3774], ["Ca", 0.428, 0.3597, 0.4925], ["O", 0.2197, 0.0164, 0.5085], ["Sc", 0.567, 0.0976, 0.6083], ["O", 0.818, 0.4293, 0.5652], ["O", 0.2319, 0.7139, 0.0318], ["Ca", 0.0119, 0.4468, 0.5812], ["O", 0.9697, 0.6308, 0.5596], ["Sc", 0.2181, 0.2851, 0.0587], ["O", 0.9929, 0.4239, 0.3814], ["Sc", 0.8094, 0.6031, 0.1655], ["Ca", 0.1967, 0.3055, 0.6991], ["Sc", 0.0017, 0.3111, 0.9119], ["O", 0.4907, 0.5153, 0.6003], ["Sc", 0.1222, 0.0619, 0.1568], ["O", 0.4984, 0.9508, 0.5419], ["Ca", 0.3656, 0.9212, 0.1197], ["O", 0.4036, 0.2689, 0.9789], ["O", 0.7058, 0.744, 0.5416], ["Ca", 0.6441, 0.9774, 0.1216], ["O", 0.9717, 0.8365, 0.3035], ["O", 0.5544, 0.0844, 0.9736], ["Ca", 0.9794, 0.0384, 0.9215], ["O", 0.8193, 0.0398, 0.0493], ["O", 0.4919, 0.1808, 0.4829], ["O", 0.4677, 0.8072, 0.752], ["O", 0.0574, 0.1764, 0.03], ["O", 0.1706, 0.5505, 0.2694], ["O", 0.8755, 0.7748, 0.7371], ["Ca", 0.1084, 0.7684, 0.1701], ["O", 0.7766, 0.9981, 0.2982], ["O", 0.6321, 0.3938, 0.4105], ["O", 0.8331, 0.435, 0.2042], ["Sc", 0.5946, 0.7081, 0.1278], ["O", 0.6649, 0.9427, 0.7782], ["Ca", 0.8083, 0.941, 0.6539], ["Ca", 0.1682, 0.848, 0.896], ["Ca", 0.3397, 0.6195, 0.1909], ["Sc", 0.1076, 0.9266, 0.4017], ["O", 0.7263, 0.575, 0.7629], ["O", 0.1884, 0.3075, 0.8907], ["Ca", 0.7347, 0.116, 0.8792], ["Sc", 0.2711, 0.4008, 0.2867], ["O", 0.0357, 0.0871, 0.3085], ["Ca", 0.7259, 0.4585, 0.9177], ["O", 0.2191, 0.9303, 0.2554], ["Ca", 0.6476, 0.4234, 0.6572], ["O", 0.984, 0.2062, 0.5201], ["O", 0.3526, 0.5471, 0.8771], ["O", 0.0453, 0.9255, 0.07], ["Ca", 0.7259, 0.7525, 0.8737], ["Sc", 0.5145, 0.9492, 0.863], ["O", 0.2301, 0.2973, 0.4309], ["Ca", 0.8434, 0.2405, 0.6579], ["O", 0.7585, 0.8117, 0.157], ["O", 0.2344, 0.4839, 0.6496], ["Sc", 0.469, 0.177, 0.1207], ["O", 0.1279, 0.3088, 0.2158], ["O", 0.4413, 0.7335, 0.4977], ["Sc", 0.8842, 0.9272, 0.1728], ["O", 0.2767, 0.113, 0.0959], ["Ca", 0.1761, 0.5392, 0.9495], ["O", 0.8274, 0.2316, 0.3398], ["O", 0.734, 0.0883, 0.5311], ["O", 0.8279, 0.288, 0.9364], ["Ca", 0.0388, 0.6462, 0.3812], ["Ca", 0.5558, 0.5946, 0.4288], ["Ca", 0.6344, 0.1585, 0.3506], ["O", 0.1638, 0.7722, 0.4602], ["O", 0.483, 0.0384, 0.2355], ["O", 0.1461, 0.0176, 0.7987], ["Sc", 0.3915, 0.4725, 0.7282], ["O", 0.4587, 0.7732, 0.2186], ["O", 0.3939, 0.2798, 0.2418], ["O", 0.7271, 0.6197, 0.0199], ["Sc", 0.5497, 0.8044, 0.6068]]}, "structure_after_r2scan": {"lattice_angstrom": [[11.512, -0.089, 0.17], [-0.089, 12.014, -0.104], [0.17, -0.104, 11.371]], "sites_fractional": [["Sc", 0.8164, 0.6749, 0.652], ["O", 0.3373, 0.9192, 0.9268], ["Sc", 0.8084, 0.3823, 0.3927], ["Ca", 0.7741, 0.812, 0.3658], ["Ca", 0.3844, 0.87, 0.3818], ["Sc", 0.4839, 0.2523, 0.8117], ["O", 0.9637, 0.9505, 0.5215], ["Ca", 0.2832, 0.6584, 0.5672], ["Ca", 0.3448, 0.1309, 0.39], ["O", 0.6391, 0.2269, 0.73], ["Ca", 0.0514, 0.7996, 0.6324], ["O", 0.0072, 0.3324, 0.734], ["Sc", 0.0318, 0.4523, 0.2053], ["Ca", 0.2716, 0.0965, 0.8916], ["Ca", 0.3098, 0.9345, 0.6676], ["Ca", 0.06, 0.0746, 0.636], ["O", 0.6888, 0.6518, 0.2823], ["Sc", 0.8756, 0.0815, 0.4188], ["Ca", 0.4006, 0.7278, 0.907], ["O", 0.5097, 0.5552, 0.1003], ["O", 0.9883, 0.6179, 0.1785], ["O", 0.392, 0.3187, 0.6872], ["O", 0.2859, 0.442, 0.0952], ["Ca", 0.8254, 0.2347, 0.1315], ["O", 0.211, 0.7626, 0.7222], ["O", 0.4282, 0.0868, 0.7609], ["Ca", 0.5634, 0.4074, 0.2342], ["O", 0.0532, 0.4095, 0.0256], ["O", 0.8876, 0.0874, 0.7622], ["O", 0.6284, 0.2379, 0.1609], ["O", 0.5689, 0.8148, 0.9862], ["O", 0.4077, 0.4984, 0.3422], ["O", 0.5438, 0.4174, 0.8451], ["Sc", 0.434, 0.4487, 0.9887], ["Sc", 0.0654, 0.2559, 0.3819], ["Ca", 0.446, 0.3597, 0.4875], ["O", 0.2156, 0.0129, 0.5059], ["Sc", 0.569, 0.0942, 0.6152], ["O", 0.819, 0.4066, 0.5688], ["O", 0.2335, 0.7118, 0.0345], ["Ca", 0.0036, 0.4597, 0.591], ["O", 0.9635, 0.6408, 0.5639], ["Sc", 0.213, 0.2881, 0.0501], ["O", 0.9929, 0.4134, 0.388], ["Sc", 0.8181, 0.5971, 0.1724], ["Ca", 0.1978, 0.3089, 0.6731], ["Sc", 0.0055, 0.2956, 0.9037], ["O", 0.4902, 0.5266, 0.6008], ["Sc", 0.1231, 0.0622, 0.1519], ["O", 0.4812, 0.9603, 0.5349], ["Ca", 0.3693, 0.9251, 0.1193], ["O", 0.4109, 0.2755, 0.9818], ["O", 0.7135, 0.7698, 0.5533], ["Ca", 0.6401, 0.9685, 0.1209], ["O", 0.9658, 0.8324, 0.2999], ["O", 0.5471, 0.068, 0.986], ["Ca", 0.9739, 0.026, 0.9157], ["O", 0.8144, 0.0371, 0.0447], ["O", 0.5022, 0.1851, 0.4876], ["O", 0.4587, 0.8164, 0.7483], ["O", 0.0508, 0.1652, 0.0273], ["O", 0.172, 0.5377, 0.2854], ["O", 0.8799, 0.7951, 0.7572], ["Ca", 0.1054, 0.776, 0.1665], ["O", 0.7722, 0.9912, 0.295], ["O", 0.6345, 0.4121, 0.4133], ["O", 0.8378, 0.4354, 0.2108], ["Sc", 0.5964, 0.7051, 0.1317], ["O", 0.636, 0.9692, 0.7379], ["Ca", 0.8073, 0.9476, 0.6556], ["Ca", 0.166, 0.8391, 0.8958], ["Ca", 0.3385, 0.6156, 0.1991], ["Sc", 0.1036, 0.9286, 0.3962], ["O", 0.7411, 0.5787, 0.7669], ["O", 0.1918, 0.2729, 0.8733], ["Ca", 0.7249, 0.1284, 0.8855], ["Sc", 0.2753, 0.394, 0.294], ["O", 0.034, 0.082, 0.3064], ["Ca", 0.7294, 0.4546, 0.9152], ["O", 0.2139, 0.9302, 0.2459], ["Ca", 0.6483, 0.4353, 0.6565], ["O", 0.979, 0.1936, 0.5194], ["O", 0.3507, 0.5484, 0.8837], ["O", 0.0438, 0.9228, 0.064], ["Ca", 0.749, 0.7508, 0.9112], ["Sc", 0.5059, 0.9528, 0.8584], ["O", 0.2271, 0.2931, 0.4439], ["Ca", 0.8402, 0.2395, 0.6583], ["O", 0.7658, 0.8104, 0.1303], ["O", 0.2271, 0.491, 0.6511], ["Sc", 0.4683, 0.1763, 0.1212], ["O", 0.1319, 0.3024, 0.2196], ["O", 0.4461, 0.7409, 0.4955], ["Sc", 0.8829, 0.9278, 0.1651], ["O", 0.2781, 0.1207, 0.0957], ["Ca", 0.174, 0.5452, 0.9629], ["O", 0.8255, 0.2251, 0.3371], ["O", 0.7343, 0.0848, 0.5307], ["O", 0.8281, 0.2901, 0.9362], ["Ca", 0.0412, 0.6491, 0.381], ["Ca", 0.5537, 0.5999, 0.4279], ["Ca", 0.6338, 0.1424, 0.3462], ["O", 0.1685, 0.7764, 0.4503], ["O", 0.4796, 0.0411, 0.2408], ["O", 0.1387, 0.9945, 0.7896], ["Sc", 0.3837, 0.4804, 0.7252], ["O", 0.4579, 0.7746, 0.2157], ["O", 0.4041, 0.28, 0.2571], ["O", 0.7354, 0.6054, 0.0275], ["Sc", 0.5495, 0.8273, 0.6041]]}, "run_times": ["r²SCAN and HSE06 on the channel's crystal in our DFT code (4 atoms): 11 s on 16 vCPUs (Intel Xeon).", "melt, quench and vibrations of the glass with PET-MAD, 6 runs (110 atoms): 2,380 to 2,466 s each on 4 vCPUs (AMD EPYC).", "r²SCAN relaxation of the glass in our DFT code, 6 runs (110 atoms): 155 to 842 s each on 16 vCPUs (Intel Xeon).", "levels of the glass in our DFT code, once with HSE06 and twice with dielectric-dependent PBE0, 6 runs (110 atoms): 459 to 2,198 s each on 16 vCPUs (Intel Xeon).", "melt and quench of the insulator on the channel with PET-MAD, 10 runs (287 atoms): 1,112 to 1,714 s each on 16 vCPUs (AMD EPYC, Intel Xeon).", "r²SCAN relaxation of the stack in our DFT code, 10 runs (377 atoms): 511 to 2,278 s each on 16 vCPUs (Intel Xeon)."]}